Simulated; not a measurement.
{"material": "amorphous Hf₀.₈Sc₀.₂O₁.₉ on monolayer WSe₂", "family": "amorphous insulators on monolayer channels", "design": {"channel": "WSe2", "host": "Hf", "guest": "Sc", "share": 0.2, "nitrogen": 0}, "what": "one periodic stack of amorphous Hf₀.₈Sc₀.₂O₁.₉ and monolayer WSe₂, with two interfaces", "formula": "Hf32Sc8W12H8O80Se24", "method": "A stack is periodic, with one perfect trigonal prismatic sheet of 12 formula units between the two faces of a film of the insulator. The film was melted and quenched alone by the learned potential PET-MAD, with every mass set to 25 u, and four hydrogens on each face, which extra anions balance (two H₂O in an oxide). Restraints kept it within 21 Å, the anions apart, and each hydrogen on an anion near its face. That potential, with D3's dispersion, laid the sheet on the film and set the stack's height. Then r²SCAN+rVV10 relaxed its atoms for up to about eight steps at Γ, and r²SCAN at one other k-point lined up the sheet and the film's middle by the potentials at their atoms. The insulator's edges are medians over 6 cells of the glass alone, which PET-MAD quenched and r²SCAN relaxed. They are from PBE0 with 1/ε∞ of exact exchange, in one snapshot of PET-MAD's zero-point and 300 K vibrations. The sheet is cut from the 2H crystal, as r²SCAN+rVV10 relaxes that. Its edges are the free sheet's in HSE06, each moved as spin–orbit coupling moves r²SCAN's. The code is our DFT code, but for the crystal, the spin–orbit shifts and the glass's ε∞, which are VASP's.", "check_against_measurements": {"summary": "This method failed its check, against 20 barriers for holes by photoemission on MoS₂ and WS₂ of one or more layers. A change of insulator was 1.31 eV off (root mean square), where 0.5 was allowed and predicting no change gives 1.28. The values were 1.0 eV off, and the worst, one each of TiO₂ and ZnO, 2.5 eV. Three changes of channel on silica were 0.95 eV off, against 0.57. Six conduction edges by internal photoemission were from 0.4 eV too low to 1.4 eV too high. These figures are from before hydrogen was tethered to the anions in the melt. The channel's gap, which the barrier for electrons subtracts, is unchecked, as are the density, the permittivity and the bonds.", "properties": {}}, "caveats": ["The barriers rest on the dipoles of the film's faces, which the potential and the assumed amount of hydrogen set, and the standard errors leave that out. The potential feels no long-range field, and nothing keeps a film unpolarised. So a stack's barriers are for the film's middle, between faces whose own can differ by 2 eV. An insulator that is grown on a sheet may meet it quite differently, and its screening of the sheet's gap isn't included.", "A stack has a gap if r²SCAN gives it over 0.3 eV at its one k-point. The others are averaged in, and the mean is unsound if they are the majority.", "By our own rule, a cell is partly crystallised if its cations' strongest Bragg peak is over half a perfect crystal's. Glassy ones have 0.15 to 0.4 of it, and some lie between.", "The hybrid's gaps of these glasses can miss those of real films by about 2 eV either way. Silica's is 9.9 eV against a measured 8.9 (Afanas'ev and Stesmans, 2000).", "The quick quench leaves defects in some films, such as molecules of water, or silicon with under four anions."], "this_stack": {"electron_barrier_ev": 1.61, "hole_barrier_ev": 2.854, "r2scan_gap_at_one_k_point_ev": 2.274}, "mean_of_all_stacks": {"electron_barrier_ev": 1.656, "hole_barrier_ev": 2.814, "percent_with_a_gap": 100.0}, "partly_crystallised": false, "strongest_bragg_peak_of_the_cations": 0.287, "closest_pair_across_without_hydrogen": {"atoms": "Se–O", "angstrom": 3.06}, "hydrogens_on_no_anion": 0, "quench_ps": 14.4, "structure_from_learned_potential": {"lattice_angstrom": [[11.424, 0.0, 0.0], [-5.712, 9.894, 0.0], [0.0, 0.0, 23.929]], "sites_fractional": [["W", 0.1582, 0.6769, 0.0676], ["Se", 0.8241, 0.3415, 0.9981], ["Se", 0.825, 0.3425, 0.137], ["W", 0.3258, 0.009, 0.0688], ["Se", 0.9915, 0.6761, 0.9981], ["Se", 0.9905, 0.6751, 0.1373], ["W", 0.1583, 0.177, 0.0685], ["Se", 0.8258, 0.843, 0.9976], ["Se", 0.8227, 0.842, 0.1365], ["W", 0.326, 0.5087, 0.0673], ["Se", 0.9916, 0.1748, 0.9981], ["Se", 0.9903, 0.1752, 0.1374], ["W", 0.4911, 0.8424, 0.0679], ["Se", 0.158, 0.5092, 0.9982], ["Se", 0.1585, 0.5088, 0.1353], ["W", 0.4905, 0.3424, 0.0678], ["Se", 0.1594, 0.0102, 0.0006], ["Se", 0.1568, 0.0082, 0.1376], ["W", 0.6574, 0.6767, 0.0668], ["Se", 0.3244, 0.3415, 0.9981], ["Se", 0.3251, 0.343, 0.1377], ["W", 0.8237, 0.0086, 0.0675], ["Se", 0.491, 0.6762, 0.9976], ["Se", 0.4916, 0.6754, 0.1371], ["W", 0.658, 0.1751, 0.068], ["Se", 0.3248, 0.8433, 0.9986], ["Se", 0.3244, 0.8416, 0.1379], ["W", 0.8249, 0.5088, 0.0675], ["Se", 0.491, 0.1749, 0.9988], ["Se", 0.4923, 0.1773, 0.1376], ["W", 0.9901, 0.8416, 0.0681], ["Se", 0.658, 0.5086, 0.998], ["Se", 0.6579, 0.5109, 0.1361], ["W", 0.9902, 0.3407, 0.0673], ["Se", 0.6574, 0.0086, 0.9982], ["Se", 0.6578, 0.0086, 0.1376], ["O", 0.5898, 0.9854, 0.5033], ["O", 0.1615, 0.3526, 0.4143], ["O", 0.439, 0.0305, 0.2754], ["Hf", 0.2621, 0.938, 0.5763], ["O", 0.428, 0.7898, 0.711], ["Hf", 0.2207, 0.1376, 0.7089], ["O", 0.3127, 0.8929, 0.784], ["Hf", 0.3717, 0.1614, 0.3043], ["Sc", 0.8371, 0.6622, 0.2795], ["O", 0.5954, 0.3389, 0.5395], ["O", 0.9041, 0.6475, 0.4445], ["Hf", 0.476, 0.5431, 0.4857], ["O", 0.9491, 0.8325, 0.2422], ["O", 0.8549, 0.7931, 0.6333], ["O", 0.0303, 0.2026, 0.3068], ["Hf", 0.1803, 0.1869, 0.4353], ["Hf", 0.7443, 0.0579, 0.6599], ["Hf", 0.7623, 0.5019, 0.4966], ["Hf", 0.849, 0.1358, 0.3519], ["Hf", 0.7044, 0.7812, 0.5855], ["O", 0.104, 0.2165, 0.5117], ["O", 0.8911, 0.7996, 0.346], ["Hf", 0.4019, 0.2649, 0.5696], ["Hf", 0.1305, 0.392, 0.3342], ["O", 0.7568, 0.6323, 0.5535], ["Hf", 0.9755, 0.8528, 0.423], ["O", 0.4497, 0.3369, 0.2662], ["O", 0.939, 0.3544, 0.3647], ["Hf", 0.9054, 0.648, 0.6122], ["O", 0.2759, 0.8744, 0.6533], ["O", 0.8927, 0.4938, 0.5534], ["O", 0.8145, 0.4586, 0.6572], ["O", 0.9674, 0.367, 0.7064], ["O", 0.6015, 0.3638, 0.3552], ["O", 0.4551, 0.1094, 0.5906], ["O", 0.2105, 0.0784, 0.569], ["O", 0.1319, 0.8068, 0.3928], ["O", 0.4009, 0.8452, 0.4117], ["O", 0.3326, 0.4949, 0.3207], ["O", 0.8252, 0.1992, 0.5124], ["O", 0.0532, 0.5191, 0.4631], ["O", 0.4688, 0.5279, 0.7341], ["Hf", 0.9314, 0.3719, 0.6163], ["O", 0.0667, 0.0361, 0.3776], ["Hf", 0.0418, 0.1063, 0.5848], ["O", 0.3454, 0.2648, 0.3757], ["O", 0.1948, 0.0726, 0.2745], ["O", 0.362, 0.2952, 0.4818], ["O", 0.0713, 0.4137, 0.5558], ["Hf", 0.4329, 0.4784, 0.6548], ["O", 0.1788, 0.2593, 0.7494], ["O", 0.1568, 0.9957, 0.463], ["O", 0.5168, 0.8038, 0.3251], ["O", 0.5333, 0.3731, 0.6422], ["O", 0.6024, 0.4855, 0.4521], ["O", 0.971, 0.7108, 0.694], ["O", 0.0706, 0.7697, 0.5679], ["O", 0.076, 0.8925, 0.8791], ["Hf", 0.0319, 0.6051, 0.3928], ["O", 0.2808, 0.8425, 0.5072], ["Sc", 0.1162, 0.6139, 0.5408], ["Hf", 0.0138, 0.3253, 0.4791], ["O", 0.2142, 0.7273, 0.8612], ["O", 0.1849, 0.5949, 0.3552], ["Sc", 0.3367, 0.7228, 0.7962], ["O", 0.7009, 0.3108, 0.4551], ["O", 0.7231, 0.2269, 0.6124], ["O", 0.7015, 0.1632, 0.3208], ["Hf", 0.4991, 0.4705, 0.328], ["O", 0.8743, 0.9651, 0.5458], ["Hf", 0.3019, 0.9467, 0.4352], ["Hf", 0.9164, 0.8587, 0.7127], ["O", 0.6159, 0.0996, 0.7035], ["Hf", 0.7695, 0.0008, 0.4775], ["O", 0.4095, 0.1539, 0.7117], ["Hf", 0.6285, 0.1757, 0.5292], ["Sc", 0.4338, 0.792, 0.5083], ["O", 0.7443, 0.4479, 0.252], ["O", 0.4259, 0.0864, 0.3763], ["Sc", 0.6974, 0.8024, 0.3568], ["Sc", 0.5326, 0.9824, 0.346], ["O", 0.5865, 0.7365, 0.5144], ["Hf", 0.5947, 0.7296, 0.7397], ["O", 0.9173, 0.5652, 0.3259], ["Hf", 0.9998, 0.9827, 0.2961], ["O", 0.1013, 0.9532, 0.7565], ["O", 0.4337, 0.4676, 0.5637], ["O", 0.158, 0.6097, 0.7367], ["O", 0.6857, 0.9844, 0.3975], ["O", 0.2414, 0.5043, 0.8095], ["O", 0.5738, 0.6769, 0.6464], ["Hf", 0.269, 0.6866, 0.6584], ["Hf", 0.3812, 0.6686, 0.3773], ["O", 0.9698, 0.6379, 0.8013], ["O", 0.3491, 0.6126, 0.4642], ["Hf", 0.9456, 0.5423, 0.7305], ["O", 0.9289, 0.1426, 0.4306], ["Hf", 0.5102, 0.2788, 0.4319], ["Sc", 0.414, 0.9755, 0.7155], ["O", 0.7632, 0.73, 0.7581], ["O", 0.0524, 0.4545, 0.2596], ["O", 0.6531, 0.9258, 0.6037], ["O", 0.8057, 0.8579, 0.4381], ["O", 0.9352, 0.1855, 0.6255], ["O", 0.3134, 0.6992, 0.5768], ["O", 0.0524, 0.0328, 0.6621], ["Sc", 0.7653, 0.3642, 0.3247], ["Hf", 0.1216, 0.8225, 0.8148], ["O", 0.5268, 0.6194, 0.3952], ["Hf", 0.6234, 0.2812, 0.6766], ["O", 0.2782, 0.2679, 0.6385], ["O", 0.7291, 0.3852, 0.75], ["O", 0.0663, 0.581, 0.6313], ["O", 0.4448, 0.1106, 0.4822], ["O", 0.6533, 0.6366, 0.2985], ["O", 0.2608, 0.4991, 0.6658], ["O", 0.5167, 0.7541, 0.808], ["O", 0.8136, 0.969, 0.3074], ["Hf", 0.1543, 0.4157, 0.7343], ["O", 0.7729, 0.9341, 0.7084], ["H", 0.0322, 0.5249, 0.2701], ["H", 0.0888, 0.4724, 0.2215], ["H", 0.6526, 0.4056, 0.238], ["H", 0.4372, 0.0037, 0.2371], ["H", 0.3012, 0.4747, 0.8238], ["H", 0.1544, 0.6465, 0.8815], ["H", 0.691, 0.3707, 0.7868], ["H", 0.1221, 0.9552, 0.9089]]}, "structure_after_r2scan": {"lattice_angstrom": [[11.424, 0.0, 0.0], [-5.712, 9.894, 0.0], [0.0, 0.0, 23.929]], "sites_fractional": [["W", 0.1476, 0.7049, 0.0653], ["Se", 0.8139, 0.3697, 0.9954], ["Se", 0.8153, 0.3694, 0.1352], ["W", 0.3151, 0.0373, 0.0666], ["Se", 0.9804, 0.7032, 0.9957], ["Se", 0.9809, 0.7025, 0.1356], ["W", 0.1482, 0.2051, 0.0664], ["Se", 0.8149, 0.8703, 0.9955], ["Se", 0.8138, 0.8706, 0.1355], ["W", 0.3167, 0.5371, 0.0654], ["Se", 0.9816, 0.2029, 0.9957], ["Se", 0.9803, 0.2033, 0.1358], ["W", 0.4805, 0.8697, 0.0656], ["Se", 0.1484, 0.5373, 0.996], ["Se", 0.1484, 0.537, 0.1336], ["W", 0.4806, 0.37, 0.0664], ["Se", 0.1482, 0.0382, 0.9978], ["Se", 0.1464, 0.0363, 0.136], ["W", 0.6479, 0.7049, 0.0654], ["Se", 0.3151, 0.3699, 0.996], ["Se", 0.3149, 0.371, 0.1365], ["W", 0.8145, 0.0365, 0.0654], ["Se", 0.4815, 0.7042, 0.9953], ["Se", 0.4817, 0.7039, 0.1357], ["W", 0.6479, 0.2037, 0.0657], ["Se", 0.3145, 0.8717, 0.9959], ["Se", 0.3144, 0.87, 0.1358], ["W", 0.8151, 0.5362, 0.0656], ["Se", 0.4807, 0.2037, 0.9964], ["Se", 0.4821, 0.204, 0.1363], ["W", 0.9797, 0.8689, 0.0661], ["Se", 0.6474, 0.5365, 0.9963], ["Se", 0.6487, 0.5385, 0.1353], ["W", 0.9799, 0.3686, 0.065], ["Se", 0.6474, 0.0366, 0.9959], ["Se", 0.6477, 0.0365, 0.1355], ["O", 0.5941, 0.9773, 0.5049], ["O", 0.1648, 0.3462, 0.4142], ["O", 0.4407, 0.0223, 0.2769], ["Hf", 0.2672, 0.9298, 0.5778], ["O", 0.4314, 0.7791, 0.7118], ["Hf", 0.2231, 0.1275, 0.7087], ["O", 0.3168, 0.8833, 0.7845], ["Hf", 0.3731, 0.1535, 0.305], ["Sc", 0.8389, 0.6573, 0.2789], ["O", 0.5987, 0.3302, 0.5404], ["O", 0.9036, 0.6374, 0.4435], ["Hf", 0.4749, 0.5316, 0.486], ["O", 0.9406, 0.8294, 0.2411], ["O", 0.8569, 0.7826, 0.6341], ["O", 0.0324, 0.1962, 0.3075], ["Hf", 0.182, 0.1793, 0.4353], ["Hf", 0.7508, 0.051, 0.6605], ["Hf", 0.7651, 0.4943, 0.4971], ["Hf", 0.8518, 0.1309, 0.3535], ["Hf", 0.7083, 0.7717, 0.5858], ["O", 0.1089, 0.2105, 0.5126], ["O", 0.8977, 0.7934, 0.3455], ["Hf", 0.4056, 0.2563, 0.57], ["Hf", 0.1332, 0.3868, 0.334], ["O", 0.7601, 0.6237, 0.5538], ["Hf", 0.9796, 0.845, 0.4227], ["O", 0.4498, 0.3293, 0.2673], ["O", 0.9422, 0.349, 0.3665], ["Hf", 0.9084, 0.6387, 0.6126], ["O", 0.2794, 0.8647, 0.6545], ["O", 0.8967, 0.4862, 0.5534], ["O", 0.8174, 0.45, 0.6572], ["O", 0.9693, 0.3573, 0.7064], ["O", 0.604, 0.3564, 0.3561], ["O", 0.4604, 0.1014, 0.5926], ["O", 0.2153, 0.0694, 0.5694], ["O", 0.1344, 0.7969, 0.3942], ["O", 0.404, 0.8387, 0.4122], ["O", 0.3349, 0.4875, 0.3217], ["O", 0.8301, 0.193, 0.5121], ["O", 0.0572, 0.5129, 0.4634], ["O", 0.4736, 0.5201, 0.7342], ["Hf", 0.9359, 0.3639, 0.6161], ["O", 0.0698, 0.0286, 0.3782], ["Hf", 0.0463, 0.0981, 0.5846], ["O", 0.3485, 0.2585, 0.3766], ["O", 0.1969, 0.0622, 0.2754], ["O", 0.3643, 0.2869, 0.4827], ["O", 0.077, 0.408, 0.556], ["Hf", 0.4363, 0.4702, 0.6551], ["O", 0.1799, 0.2484, 0.7489], ["O", 0.1598, 0.9883, 0.4634], ["O", 0.5212, 0.797, 0.3273], ["O", 0.5365, 0.3649, 0.6427], ["O", 0.604, 0.4768, 0.4533], ["O", 0.9754, 0.7018, 0.694], ["O", 0.0758, 0.7615, 0.5693], ["O", 0.088, 0.8901, 0.88], ["Hf", 0.032, 0.5949, 0.3927], ["O", 0.2859, 0.8348, 0.5085], ["Sc", 0.1209, 0.6069, 0.541], ["Hf", 0.019, 0.3192, 0.4793], ["O", 0.2177, 0.7169, 0.8619], ["O", 0.1878, 0.5889, 0.3558], ["Sc", 0.3414, 0.7131, 0.7974], ["O", 0.703, 0.3022, 0.4561], ["O", 0.7281, 0.2189, 0.6122], ["O", 0.704, 0.1574, 0.3218], ["Hf", 0.501, 0.4627, 0.329], ["O", 0.8788, 0.9563, 0.5459], ["Hf", 0.3045, 0.938, 0.4364], ["Hf", 0.9206, 0.8489, 0.7132], ["O", 0.6204, 0.091, 0.7032], ["Hf", 0.7745, 0.9941, 0.478], ["O", 0.4119, 0.1435, 0.7114], ["Hf", 0.6332, 0.1673, 0.5299], ["Sc", 0.4387, 0.7836, 0.5103], ["O", 0.739, 0.4437, 0.252], ["O", 0.4278, 0.0798, 0.378], ["Sc", 0.7001, 0.7936, 0.3576], ["Sc", 0.5352, 0.9756, 0.347], ["O", 0.5884, 0.7249, 0.5153], ["Hf", 0.599, 0.7214, 0.7397], ["O", 0.9216, 0.5571, 0.3237], ["Hf", 0.001, 0.9777, 0.2964], ["O", 0.1053, 0.9442, 0.757], ["O", 0.4371, 0.4588, 0.5644], ["O", 0.1607, 0.5994, 0.7375], ["O", 0.6892, 0.983, 0.3997], ["O", 0.2503, 0.4959, 0.8087], ["O", 0.5764, 0.6689, 0.6465], ["Hf", 0.2707, 0.6764, 0.6598], ["Hf", 0.3828, 0.6606, 0.3787], ["O", 0.975, 0.6317, 0.8012], ["O", 0.3505, 0.606, 0.4654], ["Hf", 0.9478, 0.5334, 0.7311], ["O", 0.9362, 0.1347, 0.4315], ["Hf", 0.5122, 0.2693, 0.4332], ["Sc", 0.4188, 0.9666, 0.7161], ["O", 0.7668, 0.7204, 0.7579], ["O", 0.0455, 0.446, 0.2612], ["O", 0.6606, 0.9191, 0.6044], ["O", 0.8087, 0.8502, 0.4376], ["O", 0.9405, 0.1773, 0.6251], ["O", 0.3176, 0.6909, 0.5785], ["O", 0.0565, 0.0218, 0.6615], ["Sc", 0.7647, 0.3569, 0.3231], ["Hf", 0.1283, 0.8146, 0.8161], ["O", 0.5273, 0.6098, 0.3967], ["Hf", 0.6261, 0.2714, 0.6759], ["O", 0.2815, 0.2585, 0.639], ["O", 0.7321, 0.3745, 0.7501], ["O", 0.0691, 0.5717, 0.6319], ["O", 0.4464, 0.1018, 0.4841], ["O", 0.6565, 0.6306, 0.301], ["O", 0.2625, 0.4879, 0.6669], ["O", 0.5227, 0.7463, 0.8084], ["O", 0.8152, 0.963, 0.3103], ["Hf", 0.1555, 0.4048, 0.7349], ["O", 0.7788, 0.9269, 0.7087], ["H", 0.0171, 0.5093, 0.275], ["H", 0.0836, 0.4749, 0.2238], ["H", 0.6464, 0.4025, 0.2388], ["H", 0.4297, 0.9882, 0.2393], ["H", 0.313, 0.468, 0.8212], ["H", 0.1609, 0.6382, 0.8839], ["H", 0.6927, 0.3593, 0.7868], ["H", 0.1183, 0.972, 0.9007]]}, "definitions": "The barrier for holes is the channel's valence edge less the insulator's, and that for electrons is the insulator's conduction edge less the channel's. By our own rule, the glass's valence edge passes over one filled level for every 20 anions, which in oxides usually puts it 0.2 to 0.7 eV under the highest, and with nitrogen can put it further. Its conduction edge passes over up to as many empty levels that are spread over fewer than ten atoms.", "run_times": ["r²SCAN and HSE06 on the channel in our DFT code, 2 runs (3 to 12 atoms): 24 to 45 s each on 16 vCPUs (AMD EPYC, Intel Xeon).", "melt, quench and vibrations of the glass with PET-MAD, 6 runs (87 atoms): 2,039 to 2,196 s each on 4 vCPUs (AMD EPYC).", "r²SCAN relaxation of the glass in our DFT code, 6 runs (87 atoms): 123 to 295 s each on 16 vCPUs (AMD EPYC, Intel Xeon).", "levels of the glass in our DFT code, once with HSE06 and twice with dielectric-dependent PBE0, 6 runs (87 atoms): 292 to 955 s each on 16 vCPUs (AMD EPYC, Intel Xeon).", "melt and quench of the film with PET-MAD, 16 runs (128 atoms): 948 to 3,147 s each on 4 vCPUs (AMD EPYC, Intel Xeon).", "relaxation of the sheet on the film with PET-MAD and D3, 16 runs (164 atoms): 314 to 752 s each on 4 vCPUs (AMD EPYC, Intel Xeon).", "r²SCAN+rVV10 relaxation of the stack in our DFT code, 16 runs (164 atoms): 110 to 326 s each on 16 vCPUs (AMD EPYC, Intel Xeon)."]}